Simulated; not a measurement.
{"formula": "CrMoSe2S2", "space_group": "P-6m2", "property": "refractive index and optical absorption", "method": {"name": "r²SCAN+rVV10 by independent particles, moved to HSE06's gap, without excitons, local fields, phonons or spin–orbit coupling", "program": "dft", "known_error": "We have no test on magnets, and in our tests on 54 other crystals with direct gaps over 1.2 eV, it missed the refractive index measured below the gap by 3% on average."}, "notes": ["In a magnet one shift for all transitions is crude, and those within an ion's own shell, which colour many such crystals, are missing. Its magnetic order, with its orbitals, has less symmetry than the given structure, and so adds to any difference between polarisations. Domains, or warmth, would average that part out. Local fields would lower the index and the absorption most for light polarised perpendicular to its layers. In our tests on four layered semiconductors, that index less the one within the layers was 0.2 to 0.6 too high, so a large birefringence may be half the real one, and a small one many times too small or of the wrong sign.", "HSE06 can open a false gap in a magnetic chalcogenide, pnictide or intermetallic compound of V, Cr, Fe, Co or Ni that is really a metal, or make a real gap far too wide: in one of our tests three times the measured one.", "The onsets share the error of HSE06's gap. In our tests on 44 magnetic insulators of 3d metals, HSE06 missed the measured gap, mostly an edge of absorption, by 0.7 eV on average, and was usually too wide.", "The remaining notes are on the crystal's structure and ground state.", "r²SCAN+rVV10 can choose the wrong magnetic order, or give one to a crystal that really has none."], "caution": "Some of these results are doubtful; see the notes after them.", "values": {"refractive_index_at_long_wavelengths": 4.17, "electronic_permittivity": 17.4, "refractive_index_at_589_nm": 4.08, "refractive_index_at_589_nm_by_polarisation": {"across c": 4.32, "along c": 3.55}, "birefringence_at_long_wavelengths": 1.588, "birefringence_at_589_nm": 1.003, "abbe_number": null, "onset_of_direct_absorption_at_1_per_μm_eV": 0.79, "onset_above_band_gap_eV": 0.55, "onset_of_direct_absorption_at_10_per_μm_eV": 0.82, "direct_absorption_at_589_nm_per_μm": 16, "efficiency_of_an_ideal_solar_cell_0.5_μm_thick_by_direct_absorption_percent": 1.8}, "structure": {"cell": {"a": 3.221, "c": 12.692}, "sites": [["Cr", "1a", 0, 0, 0], ["Mo", "1d", "1/3", "2/3", 0.5], ["Se", "2h", "1/3", "2/3", 0.1254], ["S", "2g", 0, 0, 0.3786]], "relaxed_in": "r²SCAN+rVV10", "starting_structure": "a calculated one, made by putting other elements into a structure from the Materials Project or the Crystallography Open Database and relaxing it with the learned potential PET-OMat"}, "ground_state": {"method": "r²SCAN+rVV10", "program": "dft", "energy_above_hull_meV_per_atom": 89, "magnetic_order": "antiferromagnetic"}, "notes_on_the_results": {"notes": ["Every transition is moved up by 0.08 eV, which makes the least direct gap 0.79 eV, as in HSE06. The band gap in HSE06 is 0.23 eV, and without phonons nothing is absorbed between the two.", "The transition across r²SCAN+rVV10's least direct gap is weak: its Kane energy 2|p|²/m is 0.46 eV, as a mean over polarisations (0.69 across c and 0.00 along c). The first transition at that point whose mean Kane energy is 1 eV or more lies 1.80 eV higher. But absorption is strong just above that gap, so the transition across the least direct gap doesn't describe the edge.", "Some polarisation reaches 1 per μm at 0.79 eV, and at 1.40 eV all of them do, a spread of 0.61 eV. By axis, it is first reached at 0.79 eV across c and 1.40 eV along c.", "Up to 8 eV, the mean ε₂, smoothed, has peaks of 17 at 0.9 eV and 20 at 3.0 eV.", "Light of 589 nm lies above the direct gap, so the index there is the real part of a complex one, which we haven't tested and which can change fast with the wavelength. The mean index rises by 0.5102 from 656 to 486 nm, for an Abbe number of 6.0, which doesn't count, since the crystal absorbs at or near those wavelengths.", "Sunlight (AM1.5G) offers 69.0 mA/cm² above the band gap of 0.23 eV, of which a film 500 nm thick on a mirror, with no reflection at its front, absorbs 55.3 by direct transitions. With only the radiative loss of a perfect absorber with that gap, a film's efficiency would be 1.8%.", "The order of its spins splits polarisations that the given structure makes alike, so the spread of the onsets is unsure, and the birefringence may owe something to that order.", "The remaining notes are on the crystal's structure and ground state.", "The crystal's relaxation moved far from the starting structure.", "The crystal's relaxation began in space group Amm2 with 6 atoms in the primitive cell, and ended within 0.03 Å of the higher symmetry of space group P-6m2.", "Calculated moments can open a gap as narrow as this crystal's in one that is really a metal, as r²SCAN's do in TaSe₂, though a real gap may also be wider."]}, "run_times": {"this_property": ["HSE06 single point with band energies, 3 runs (24 atoms, 18 k-points, spin-polarised): from 2.8 min to 5.2 min (both of those: bands at 10 k-points) on 16 vCPUs, summing to 13 min.", "PBEsol+U single point, 4 runs (24 atoms, 8 k-points, spin-polarised): 16 to 26 s each on 4 vCPUs (AMD EPYC), summing to 79 s.", "PBEsol+U search for the lowest filling of the orbitals (24 atoms, 8 k-points, spin-polarised, light settings): 2.5 min on 4 vCPUs (AMD EPYC).", "HSE06 single point with band energies (24 atoms, 18 k-points, bands at 10 k-points, spin-polarised): 14 min on 16 vCPUs (AMD EPYC).", "r²SCAN+rVV10 single point with independent-particle optics, 2 runs (24 atoms, 80 k-points, spin-polarised): 72 s (1 k-point for the optics, 74 empty bands) and 46 min (129 empty bands) on 16 vCPUs (AMD EPYC).", "Together these used 20 vCPU-hours."]}}